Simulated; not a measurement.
{"formula": "GdPt2", "space_group": "Fd-3m", "property": "relaxed structure and ground state", "method": {"name": "PBE+D3", "program": "dft", "in_general": "The crystal is relaxed with density functional theory in a plane-wave PAW code, using PBE+D3, with spin. That is PBE, a GGA functional, with the D3(BJ) correction for dispersion forces. DFT starts from a learned potential's guess (PET-MAD or PET-OMat) where that lies near the starting structure, and from the starting structure too where the guess goes far. A few collinear magnetic orders are tried wherever a moment survives, and the relaxation keeps the starting symmetry unless such an order lowers it. All this is at 0 K, for perfectly ordered crystals, without zero-point energy, spin–orbit coupling or a Hubbard U."}, "structure": {"origin_choice": 2, "cell": {"a": 7.634}, "sites": [["Gd", "8a", 0.125, 0.125, 0.125], ["Pt", "16d", 0.5, 0.5, 0.5]], "relaxed_in": "PBE+D3", "starting_structure": "a measured one from the Crystallography Open Database", "before_relaxation": {"space_group": "Fd-3m", "origin_choice": 2, "cell": {"a": 7.634}, "sites": [["Gd", "8a", 0.125, 0.125, 0.125], ["Pt", "16d", 0.5, 0.5, 0.5]]}}, "values": {"volume_Å3_per_atom": 18.54, "density_g_per_cm3": 16.35, "formation_energy_eV_per_atom": -1.101, "band_gap_eV": 0.0, "magnetic_order": "antiferromagnetic", "net_spin_moment_μB_per_formula_unit": 0.0, "largest_atomic_spin_moment_μB": 6.94}, "measured": ["Measured at an unlisted temperature: a = 7.634 Å (Journal of Physics F 6, 1125, 1976; COD 1522996). The relaxed volume is the same."], "notes_on_the_results": {"notes": ["Relaxed GdPt₂: space group Fd-3m, 6 atoms in the primitive cell, 18.54 Å³ per atom, 16.35 g/cm³", "Neighbours: Gd has 12 Pt at 3.16 Å and 4 Gd at 3.31 Å. Pt has 6 Pt at 2.70 Å and 6 Gd at 3.16 Å [icosahedron].", "Formation energy: −1.101 eV per atom, from hcp Gd (space group P6_3/mmc, antiferromagnetic in PBE+D3, unlike the real metal) and fcc Pt (space group Fm-3m).", "Magnetism: undecided, since the lowest states are too close to rank with confidence. One has a net moment of 7.0 μB per formula unit, and the results here are for another, which is antiferromagnetic, with no net moment. Spins are opposed in 3/4 of the Gd–Gd pairs at 3.31 Å. The spins form (111) layers 1.1 to 3.3 Å apart, two up and two down. The moments within atomic spheres, whose radii are about 0.4 of each atom's shortest bond and so grow with it, are Gd ±6.94 μB.", "This is the lowest state found from five collinear starts. On the structure relaxed from parallel spins, rougher runs with fewer k-points give the states these energies in meV per Gd, by the share of Gd–Gd pairs that are opposed: this order (3/4 at 3.31 Å), −1.6; half at 3.31 Å, −1.3; all at 3.31 Å, −1.1; parallel, 0. With the full k-points, and relaxed only where that promised a gain, this state lies 2.5 meV per Gd below parallel spins. This order promised next to none, so its structure is the one to which the parallel start relaxed. The list leaves out further states, from 0.0 up.", "Band gap (PBE+D3): none, so it is a metal. The density of states at the Fermi level, averaged over about 0.1 eV, is 0.45 per eV per atom."]}, "run_times": {"this_calculation": ["PBE+D3 single point, 10 runs (spin-polarised): from 4 s (6 atoms, 7×7×7 k-mesh, light settings) to 28 s (12 atoms, 216 k-points, light settings) on 4 vCPUs, summing to 1.7 min.", "PBE+D3 single point (12 atoms, 512 k-points, spin-polarised): 17 s on 16 vCPUs (Intel Xeon).", "PBE+D3 relaxation (6 atoms, 7×7×7 k-mesh, spin-polarised, 4 steps): 7 s on 4 vCPUs (AMD EPYC).", "PBE+D3 single point with band energies (12 atoms, 512 k-points, bands at 98 k-points, spin-polarised): 16 s on 16 vCPUs (AMD EPYC).", "s-dftd3, D3 dispersion energies at several volumes (6 atoms): 1 s on 4 vCPUs (AMD EPYC).", "Together these used 16 vCPU-minutes."]}}